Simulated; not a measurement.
{"material": "amorphous Si₆₈Y₂₄Sr₈ oxide", "family": "silicate glasses and oxynitrides", "design": {"base": "Si", "second": "Y", "second_percent": 24, "third": "Sr", "third_percent": 8, "fourth": null, "fourth_percent": 0, "nitrogen": 0}, "nominal_atomic_percent": {"O": 64.29, "Si": 24.29, "Sr": 2.86, "Y": 8.57}, "method": "One cell of this glass, which learned potentials quenched from the melt and DFT then relaxed. One cell's values scatter about the glass's. Springs kept the hot anions from pairing. So fast a quench leaves more disorder than a real glass has, and the composition may really crystallise or unmix. VASP then calculated the cells in r²SCAN+rVV10 at one k-point, without spin. A cell counts as relaxed if no force is over 0.15 eV/Å. A learned potential proposes how the ions follow a strain or a field, and directions in which it slides are pinned. That can leave one cell's modulus a fifth too high. The moduli are Voigt's averages, an upper bound. Neighbours are counted within 1.32 times the cation's usual distance to its three nearest anions, and their means are over the cations. The mean bond length averages each kind of bond's median. The formation energy is from the elements' crystals and molecules, whose runs had their own cutoff and k-meshes, with no correction. The electrons' responses are plain r²SCAN's. The spectrum is of independent electrons on a finer mesh, with the empty bands raised by HSE06's shift. Tauc's line is fitted where α is 30,000 to 200,000 per cm, and no gap is given where it ends well below the cells' lowest transitions. The index is at 633 nm, from ε∞ in a finite field, with that spectrum's dispersion.", "check_against_measurements": {"summary": "Against measurements on dense films and bulk glasses of oxides and oxynitrides, this method's mean error, and its root-mean-square error in a change, were: density 1% low and 5% (45 cases); Young's modulus 18% low and 21% (29 cases); index 1% high and 3% (34 cases); dielectric constant κ 3% low and 37% (76 cases); Tauc gap 13% low and 23% (31 cases, and 1 with no value). Over amorphous materials of all sorts, they were 1% high and 2% for 50 bond lengths, and 1% high and 13% for 53 coordination numbers. No formation energy or thermal conductivity was compared.", "properties": {"density": {"bar": "met", "least_change_taken_as_resolved": "12%"}, "Young's modulus": {"bar": "missed, with an error in a change of 21% (23% among films), against a bar of 11% and 64% for predicting no change", "least_change_taken_as_resolved": "26%"}, "refractive index": {"bar": "missed, with an error in a change of 4.1% among films, against a bar of 3.5% and 19% for predicting no change", "least_change_taken_as_resolved": "7%"}, "dielectric constant κ": {"bar": "missed, with an error in a change of 37% (45% among films), against a bar of 15% and 90% for predicting no change", "least_change_taken_as_resolved": "45%"}, "Tauc gap": {"bar": "missed, with an error in a change of 23%, against a bar of 9% and 39% for predicting no change", "least_change_taken_as_resolved": "26%"}, "mean bond length": {"bar": "missed, with an error in a change of 2.7% among films, against a bar of 2% and 22% for predicting no change", "least_change_taken_as_resolved": "4%"}, "mean coordination number": {"bar": "missed, with an error in a change of 13% (15% among films), against a bar of 10% and 69% for predicting no change", "least_change_taken_as_resolved": "17%"}}}, "atoms_in_the_cell": {"O": 63, "Si": 24, "Sr": 3, "Y": 8}, "density_g_per_cm3": 3.376, "youngs_modulus_gpa": 89.389, "mean_coordination": 4.857, "mean_bond_length_angstrom": 1.968, "formation_energy_ev_per_atom": -3.216, "bulk_modulus_gpa": 70.721, "shear_modulus_gpa": 34.665, "failures": [], "structure_from_the_learned_potential": {"cubic_cell_side_angstrom": 10.952, "positions_angstrom": {"O": [[10.676, 4.012, 10.433], [7.063, 0.512, 6.145], [8.584, 7.987, 1.37], [5.722, 6.015, 2.372], [3.062, 6.847, 10.557], [6.645, 4.194, 4.388], [4.047, 3.94, 6.542], [7.158, 10.476, 8.772], [2.91, 9.171, 7.696], [5.521, 2.727, 8.942], [0.277, 6.488, 0.104], [1.221, 2.969, 3.592], [9.324, 2.475, 1.157], [7.11, 8.2, 9.876], [0.992, 2.051, 0.897], [10.868, 5.725, 8.509], [3.876, 3.703, 3.579], [2.482, 4.481, 1.65], [7.669, 10.284, 0.527], [0.228, 10.568, 0.615], [9.484, 9.823, 9.783], [8.379, 2.436, 3.888], [6.452, 8.239, 6.709], [2.025, 5.455, 4.124], [4.294, 10.566, 3.822], [8.063, 6.366, 5.911], [1.475, 4.066, 7.261], [5.201, 0.5, 1.483], [5.276, 5.452, 10.698], [4.473, 9.74, 10.423], [8.78, 5.97, 10.023], [2.745, 10.83, 1.209], [3.914, 1.421, 10.468], [0.316, 9.141, 7.002], [9.224, 9.756, 2.821], [0.936, 10.714, 8.907], [9.032, 8.065, 7.917], [8.383, 4.922, 1.62], [9.291, 10.806, 7.229], [6.853, 7.715, 4.119], [2.966, 2.349, 8.282], [10.534, 1.24, 4.929], [6.985, 10.476, 3.085], [7.542, 3.391, 10.437], [3.298, 4.872, 8.984], [1.157, 8.307, 9.513], [4.685, 0.432, 7.982], [6.685, 3.024, 1.892], [10.358, 1.468, 9.881], [4.987, 6.92, 8.571], [7.228, 4.49, 8.009], [1.15, 8.024, 4.041], [2.063, 1.248, 5.463], [6.268, 8.493, 1.793], [7.977, 1.956, 8.231], [1.601, 8.242, 1.31], [5.815, 1.653, 3.814], [4.239, 7.732, 3.569], [8.837, 8.953, 5.514], [0.674, 6.367, 6.13], [10.393, 6.157, 3.741], [10.083, 4.182, 6.359], [1.164, 0.356, 3.032]], "Si": [[1.606, 7.473, 10.826], [2.34, 4.106, 3.207], [0.836, 6.504, 4.527], [3.03, 3.898, 7.736], [1.433, 9.253, 8.212], [4.316, 1.655, 8.917], [10.7, 10.819, 10.029], [5.706, 7.53, 2.967], [8.042, 3.486, 1.018], [4.155, 0.048, 0.34], [4.183, 6.058, 9.653], [5.522, 0.237, 3.03], [0.233, 5.11, 7.06], [7.809, 9.417, 1.931], [9.644, 9.162, 6.998], [1.282, 0.553, 1.421], [7.08, 3.187, 8.873], [10.58, 2.563, 0.139], [1.029, 1.491, 4.289], [7.867, 9.619, 10.01], [10.322, 5.565, 10.021], [6.871, 2.856, 3.55], [7.762, 0.49, 7.573], [7.536, 7.864, 5.581]], "Sr": [[0.343, 1.74, 7.266], [4.369, 1.518, 5.774], [4.731, 5.535, 5.054]], "Y": [[7.453, 6.613, 8.186], [10.494, 7.948, 2.278], [8.847, 4.714, 4.667], [7.214, 6.539, 0.58], [8.662, 0.253, 4.51], [4.609, 4.263, 1.492], [2.76, 9.172, 3.083], [4.998, 9.187, 8.364]]}}, "structure_relaxed_by_dft": {"cubic_cell_side_angstrom": 10.932, "positions_angstrom": {"O": [[10.661, 3.996, 10.421], [7.047, 0.514, 6.119], [8.567, 7.987, 1.352], [5.711, 6.026, 2.359], [3.085, 6.817, 10.557], [6.627, 4.2, 4.366], [4.06, 3.923, 6.543], [7.148, 10.456, 8.748], [2.913, 9.103, 7.628], [5.492, 2.697, 8.976], [0.281, 6.475, 0.113], [1.221, 2.977, 3.607], [9.3, 2.448, 1.149], [7.092, 8.18, 9.853], [1.001, 2.032, 0.896], [10.866, 5.708, 8.505], [3.872, 3.734, 3.594], [2.461, 4.501, 1.665], [7.659, 10.286, 0.511], [0.231, 10.519, 0.626], [9.481, 9.78, 9.755], [8.36, 2.441, 3.861], [6.439, 8.258, 6.681], [2.003, 5.473, 4.141], [4.302, 10.541, 3.83], [8.015, 6.354, 5.886], [1.472, 4.066, 7.212], [5.191, 0.49, 1.466], [5.298, 5.43, 10.65], [4.46, 9.679, 10.398], [8.76, 5.944, 10.0], [2.743, 10.776, 1.235], [3.846, 1.369, 10.442], [0.321, 9.122, 6.991], [9.222, 9.756, 2.806], [0.97, 10.667, 8.903], [9.007, 8.04, 7.892], [8.373, 4.907, 1.631], [9.277, 10.785, 7.223], [6.858, 7.738, 4.09], [2.932, 2.342, 8.274], [10.522, 1.255, 4.949], [6.982, 10.471, 3.072], [7.547, 3.399, 10.403], [3.275, 4.861, 8.968], [1.186, 8.26, 9.492], [4.659, 0.421, 7.96], [6.659, 3.03, 1.869], [10.353, 1.446, 9.859], [4.971, 6.893, 8.514], [7.148, 4.477, 7.973], [1.12, 8.038, 4.054], [2.081, 1.245, 5.47], [6.241, 8.504, 1.783], [7.951, 1.96, 8.212], [1.623, 8.215, 1.326], [5.792, 1.665, 3.787], [4.231, 7.716, 3.602], [8.84, 8.935, 5.493], [0.641, 6.385, 6.137], [10.354, 6.163, 3.734], [10.04, 4.185, 6.352], [1.166, 0.363, 3.046]], "Si": [[1.627, 7.445, 10.823], [2.33, 4.127, 3.229], [0.81, 6.518, 4.535], [3.013, 3.887, 7.717], [1.45, 9.207, 8.19], [4.278, 1.634, 8.907], [10.698, 10.775, 10.013], [5.689, 7.538, 2.963], [8.029, 3.475, 1.009], [4.136, 0.009, 0.34], [4.187, 6.037, 9.619], [5.515, 0.241, 3.017], [0.223, 5.106, 7.048], [7.798, 9.419, 1.919], [9.631, 9.142, 6.984], [1.284, 0.534, 1.431], [7.044, 3.18, 8.859], [10.566, 2.544, 0.141], [1.039, 1.496, 4.3], [7.858, 9.597, 9.983], [10.307, 5.549, 10.01], [6.849, 2.864, 3.525], [7.749, 0.494, 7.552], [7.526, 7.868, 5.56]], "Sr": [[0.369, 1.727, 7.276], [4.395, 1.528, 5.762], [4.78, 5.549, 5.105]], "Y": [[7.42, 6.588, 8.163], [10.481, 7.945, 2.257], [8.83, 4.71, 4.638], [7.201, 6.526, 0.579], [8.667, 0.266, 4.488], [4.582, 4.298, 1.49], [2.747, 9.16, 3.13], [4.995, 9.163, 8.319]]}}, "run_times": ["melt and quench on the learned potential PET-MAD-S 1.6 (with VASP's single points, to correct its pressure), 6 runs (98 to 101 atoms): 3,985 to 6,358 s each on 4 vCPUs (AMD EPYC, Intel Xeon).", "r²SCAN+rVV10 relaxation in VASP, 6 runs (98 to 101 atoms): 457 to 1,000 s each on 16 vCPUs (AMD EPYC).", "r²SCAN response to a field in VASP, 4 runs (98 to 101 atoms): 1,630 to 2,625 s each on 16 vCPUs (AMD EPYC).", "r²SCAN+rVV10 force constants in VASP, 4 runs (98 to 101 atoms): 427 to 817 s each on 16 vCPUs (AMD EPYC, Intel Xeon).", "r²SCAN+rVV10 elastic constants in VASP, 6 runs (98 to 101 atoms): 769 to 1,389 s each on 16 vCPUs (AMD EPYC, Intel Xeon).", "HSE06 levels in VASP, 4 runs (98 to 101 atoms): 196 to 261 s each on 16 vCPUs (AMD EPYC, Intel Xeon).", "r²SCAN optical spectrum in VASP, 4 runs (98 to 101 atoms): 374 to 910 s each on 16 vCPUs (AMD EPYC, Intel Xeon)."]}